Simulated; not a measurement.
{"formula": "Cs3O", "space_group": "P6_3/mcm", "property": "Bader charges", "method": {"name": "r²SCAN+rVV10, with Bader's analysis of the density", "program": "our DFT code", "known_error": "In our tests on over 100 crystals, our DFT code's and VASP's mean charges of an element differed by 0.01 e in the median, and by about 0.3 e at most, in perchlorates, where our DFT code's match a calculation with all the electrons."}, "notes": ["A Bader charge is not an oxidation state: in a salt it's usually smaller, and in an alloy it also counts how the atoms share the space.", "Our own script averages the atoms' charges, and gives any maximum of the density on a bond between two like atoms of a non-metal or metalloid to those atoms.", "Electrons between the atoms, as in an electride, count as an atom's unless the density has a maximum there."], "values": {"mean_charges_e": {"Cs": 0.52, "O": -1.44}, "mean_basin_volumes_Å3": {"Cs": 70.1, "O": 19.0}, "electrons_outside_the_atoms_per_formula_unit": 0.12}, "structure": {"cell": {"a": 8.754, "c": 7.328}, "sites": [["Cs", "6g", 0.2476, 0, 0.25], ["O", "2b", 0, 0, 0]], "relaxed_in": "r²SCAN+rVV10", "starting_structure": "a calculated one from the Materials Project"}, "ground_state": {"method": "r²SCAN+rVV10", "program": "our DFT code", "energy_above_hull_meV_per_atom": 1, "magnetic_order": "none"}, "notes_on_the_results": {"notes": ["The density has maxima away from the nuclei, whose 0.12 electrons per formula unit belong to no atom.", "The basins leave out 6% of the cell, where the density is under 0.001 electrons per bohr³ or belongs to no atom."]}, "run_times": {"this_property": ["Our DFT code, r²SCAN+rVV10 single point with Bader charges (8 atoms, 252 k-points): 21 s on 4 vCPUs (AMD EPYC)."]}}